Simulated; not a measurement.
{"formula": "LuCoGe", "space_group": "Pnma", "property": "magnetic moments under pressure", "method": {"name": "r²SCAN, from cells of slightly less and more volume with the shape and atoms relaxed, at 0 K", "program": "dft", "known_error": "In our tests of r²SCAN on three strongly magnetic metals, the net moment's fall with pressure was within 12% of the measured one in two of them, but three times too small in YFe₂, and in 29 crystals whose d ln m/d ln V was 1 or more, another meta-GGA found no magnetic order in half, and typically differed by a factor of two in the rest."}, "notes": ["The remaining notes are on the crystal's structure and ground state.", "r²SCAN can give a metal moments that are too large, or that the real one lacks, and can choose the wrong order."], "caution": "The crystal's structure or ground state is in some doubt; see the notes after the results.", "structure": {"cell": {"a": 6.752, "b": 4.162, "c": 7.116}, "sites": [["Lu", "4c", 0.0108, 0.25, 0.2018], ["Co", "4c", 0.344, 0.25, 0.9377], ["Ge", "4c", 0.2078, 0.25, 0.6038]], "relaxed_in": "r²SCAN", "starting_structure": "a calculated one from the Materials Project"}, "values": {"log_moment_slope_with_log_volume": 2.99, "hydrostatic_bulk_modulus_GPa": 107}, "ground_state": {"method": "r²SCAN", "program": "dft", "energy_above_hull_meV_per_atom": 0, "magnetic_order": "antiferromagnetic"}, "notes_on_the_results": {"notes": ["With 2% less and more volume (steps of 0.02 in ln V), and the shape and atoms relaxed, in the same magnetic order, the pressure changes by +2.24 and −2.05 GPa, which is a bulk modulus of 107 GPa. Each 1% of volume changes a by 0.37%, b by 0.28% and c by 0.35%.", "The integral of the spin density's size, which is 0.48 μB per atom, changes by −6.18% when squeezed and by +5.77% when stretched, so d ln m/d ln V is 2.99.", "The remaining notes are on the crystal's structure and ground state.", "Learned potentials relaxed some other structures of this formula and put them higher, and DFT didn't calculate them, so one may still be lower.", "In its magnetic order, a distortion strains the crystal by up to 0.4% and shifts atoms by up to 0.01 Å, which is averaged out in the structure that is given."]}, "run_times": {"this_property": ["r²SCAN relaxation in a fixed cell, 7 runs (24 atoms, 240 k-points, spin-polarised): from 1.9 min (2 steps) to 3.4 min (4 steps) on 16 vCPUs (AMD EPYC), summing to 19 min."]}}